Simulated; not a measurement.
{"formula": "Sc6NiAl2", "space_group": "P-62m", "property": "orbital make-up of the electronic states", "method": {"name": "r²SCAN, with Löwdin's projections of the states", "program": "our DFT code", "known_error": "In our tests on 61 crystals, our DFT code and VASP agreed within 0.05 eV on a centre and 1 point on a share nine times in ten, but another choice of orbitals often changes a share by 10 to 60% of itself, and typically moves a centre by 0.1 eV, or by 0.3 for an early metal's d and 0.7 for a metal's p."}, "notes": ["Our DFT code projects the states on free atoms' orbitals, made orthogonal by Löwdin's method, and our own script averages over energy, so counts and shares are approximate.", "A shell's centre is the mean energy of the middle 80% of its filled states, over all its element's atoms, and its marks are the means around their 10% and 90% points. Its count includes its share of the bonds, so a formally empty shell has one too.", "Energies are from the Fermi level, and states are counted down to −12 eV, or −17 for Sc 3d and Al 3p. A shell may have gaps between its marks, so its centre is a mean and needn't be a level. Weight in a distant band can pull a mark far out, and the centre too.", "Densities of states are of both spins, and are converged to about 5%, except beside narrow peaks and in dips. Those at the Fermi level are averaged over about 0.1 eV, so beside a steep edge they take in its tail.", "The rest of the states lies in shells that aren't named, such as most elements' outer s, or in no orbital, as between the atoms. Most metals' empty p shells aren't projected on, so their neighbours' counts and shares take in part of that weight.", "The d shell of Sc is wide enough to take in part of the neighbours' states, so its weight in the filled states and at the Fermi level can be too high.", "The remaining notes are on the crystal's structure and ground state.", "r²SCAN can give a metal moments that are too large, or that the real one lacks, and can choose the wrong order."], "structure": {"cell": {"a": 7.993, "c": 3.418}, "sites": [["Sc", "3f", 0.398, 0, 0], ["Sc", "3g", 0.7549, 0, 0.5], ["Ni", "1a", 0, 0, 0], ["Al", "2d", "1/3", "2/3", 0.5]], "relaxed_in": "r²SCAN", "starting_structure": "a calculated one from the Open Quantum Materials Database"}, "values": {"filled_shells": {"Sc 3d": {"electrons_per_atom": 1.8, "centre_eV": -1.27, "lower_mark_eV": -3.3, "upper_mark_eV": -0.2}, "Ni 3d": {"electrons_per_atom": 8.8, "centre_eV": -2.24, "lower_mark_eV": -2.7, "upper_mark_eV": -1.6}, "Al 3p": {"electrons_per_atom": 2.8, "centre_eV": -1.77, "lower_mark_eV": -4.0, "upper_mark_eV": -0.5}}, "states_at_the_fermi_level_per_eV_per_atom": 0.73, "mean_states_per_eV_per_atom_in_ranges_from_the_fermi_level": {"−1.5 to 0 eV": 0.88, "−0.3 to 0 eV": 0.69, "0 to 0.3 eV": 0.77, "0 to 1.5 eV": 0.98}, "shares_at_the_fermi_level_percent": {"Sc 3d": 76, "Al 3p": 9, "Ni 3d": 3, "the rest": 12}, "states_at_the_fermi_level_per_eV_per_atom_of_its_element": {"Sc 3d": 0.83, "Ni 3d": 0.22, "Al 3p": 0.3}}, "ground_state": {"method": "r²SCAN", "program": "our DFT code", "energy_above_hull_meV_per_atom": 23, "magnetic_order": "ferromagnetic"}, "notes_on_the_results": {"notes": ["Within 1.5 eV of the Fermi level the density of states, per eV and atom and averaged over about 0.1 eV, is highest (1.18) at +0.75 eV. Within 1.5 eV of the Fermi level it is lowest (0.57) at the lower end of that range."]}, "run_times": {"this_property": ["Our DFT code, r²SCAN single point with density of states (9 atoms, 250 k-points, 1,900-point k-mesh for the density of states, spin-polarised): 53 s on 16 vCPUs (AMD EPYC)."]}}